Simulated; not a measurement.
{"formula": "TaNb12Sn3", "space_group": "Pmmm", "property": "Bader charges", "method": {"name": "r²SCAN, with Bader's analysis of the density", "program": "our DFT code", "known_error": "In our tests on over 100 crystals, our DFT code's and VASP's mean charges of an element differed by 0.01 e in the median, and by about 0.3 e at most, in perchlorates, where our DFT code's match a calculation with all the electrons."}, "notes": ["Sites are numbered by element in the order of the structure's list, and are given only where an element's atoms differ by 0.05 e or more.", "A Bader charge is not an oxidation state: in a salt it's usually smaller, and in an alloy it also counts how the atoms share the space.", "Our own script averages the atoms' charges, and gives any maximum of the density on a bond between two like atoms of a non-metal or metalloid to those atoms.", "Electrons between the atoms, as in an electride, count as an atom's unless the density has a maximum there.", "The values leave out spin–orbit coupling."], "structure": {"cell": {"a": 5.284, "b": 5.314, "c": 10.572}, "sites": [["Ta", "1a", 0, 0, 0], ["Nb", "2k", 0.2419, 0.5, 0], ["Nb", "2l", 0.2476, 0.5, 0.5], ["Nb", "2s", 0.5, 0, 0.1205], ["Nb", "2s", 0.5, 0, 0.3732], ["Nb", "4u", 0, 0.2433, 0.2463], ["Sn", "1c", 0, 0, 0.5], ["Sn", "2t", 0.5, 0.5, 0.2503]], "relaxed_in": "r²SCAN", "starting_structure": "a calculated one from the Alexandria database"}, "values": {"mean_charges_e": {"Ta": -0.33, "Nb": 0.28, "Sn": -1.01}, "charges_of_unlike_sites_e": {"Nb1": 0.24, "Nb2": 0.34, "Nb3": 0.25, "Nb4": 0.31, "Nb5": 0.27, "Sn1": -0.94, "Sn2": -1.05}, "mean_basin_volumes_Å3": {"Ta": 19.7, "Nb": 17.4, "Sn": 22.6}}, "ground_state": {"method": "r²SCAN", "program": "our DFT code", "energy_above_hull_meV_per_atom": 0, "magnetic_order": "none"}, "run_times": {"this_property": ["Our DFT code, r²SCAN single point with Bader charges (16 atoms, 294 k-points): 34 s on 16 vCPUs (AMD EPYC)."]}}